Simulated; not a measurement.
{"formula": "K2ReI2Br4", "space_group": "C2/m", "property": "refractive index and optical absorption", "method": {"name": "r²SCAN+rVV10 by independent particles, moved to HSE06's gap, without excitons, local fields, phonons or spin–orbit coupling", "program": "dft", "known_error": "We have no test on magnets, and in our tests on 54 other crystals with direct gaps over 1.2 eV, it missed the refractive index measured below the gap by 3% on average."}, "notes": ["In a magnet one shift for all transitions is crude, and those within an ion's own shell, which colour many such crystals, are missing. If p, d or f levels of Re and I form a band edge, spin–orbit coupling mixes them, which can brighten a weak or forbidden transition, though not one that parity forbids.", "Spin–orbit coupling, which is left out, may change the gap and this spectrum.", "The onsets share the error of HSE06's gap. In our one test on a magnet of a 4d or 5d metal HSE06's gap was about 2 eV wider than the measured one, and in 44 magnetic insulators of 3d metals it missed by 0.7 eV on average.", "The remaining notes are on the crystal's structure and ground state.", "Without a U, the gap in r²SCAN+rVV10 of a compound with moments on an open d shell can be several times too narrow.", "With spin–orbit coupling a gap in r²SCAN+rVV10 is usually too narrow, so it needn't be nearer the real one than the gap without.", "The magnetic orders were compared without spin–orbit coupling, which is strong on Re, and can change which is lowest.", "r²SCAN+rVV10 can choose the wrong magnetic order, or give one to a crystal that really has none."], "values": {"refractive_index_at_long_wavelengths": 2.07, "electronic_permittivity": 4.28, "refractive_index_at_589_nm": 2.22, "refractive_index_at_589_nm_by_polarisation": {"at 12° from c": 2.15, "along b": 2.15, "at 46° from a": 2.35}, "birefringence_at_long_wavelengths": 0.128, "birefringence_at_589_nm": 0.199, "abbe_number": null, "onset_of_direct_absorption_at_1_per_μm_eV": 2.79, "onset_above_band_gap_eV": 0.15, "onset_of_direct_absorption_at_10_per_μm_eV": 2.84, "direct_absorption_at_589_nm_per_μm": 0, "efficiency_of_an_ideal_solar_cell_0.5_μm_thick_by_direct_absorption_percent": 7.1}, "structure": {"cell": {"a": 13.063, "b": 7.392, "c": 7.538, "beta": 124.43}, "sites": [["K", "4i", 0.2499, 0, 0.7846], ["Re", "2a", 0, 0, 0], ["I", "4i", 0.2488, 0, 0.3155], ["Br", "8j", 0.0326, 0.2401, 0.7991]], "relaxed_in": "r²SCAN+rVV10", "starting_structure": "a calculated one, made by putting other elements into a structure from the Materials Project or the Crystallography Open Database and relaxing it with the learned potential PET-OMat"}, "ground_state": {"method": "r²SCAN+rVV10", "program": "dft", "energy_above_hull_meV_per_atom": 8, "magnetic_order": "antiferromagnetic"}, "notes_on_the_results": {"notes": ["Every transition is moved up by 0.87 eV, which makes the least direct gap 2.65 eV, as in HSE06. That is also its band gap, to within 0.02 eV.", "The transition across r²SCAN+rVV10's least direct gap is forbidden or nearly so: its Kane energy 2|p|²/m is under 0.01 eV. The first transition at that point whose mean Kane energy is 1 eV or more lies 2.12 eV higher.", "The polarisations' onsets lie close together: their spread, from where one reaches 1 per μm to where all do, is 0.04 eV.", "Up to 10 eV, the mean ε₂, smoothed by 0.1 eV, has 5 peaks, of which the lowest in energy and the most prominent are 2.5 at 2.9 eV, 2.8 at 3.4 eV, 4.0 at 4.5 eV and 5.2 at 9.3 eV.", "The mean index rises by 0.1970 from 656 to 486 nm, for an Abbe number of 6.2, which doesn't count, since the crystal absorbs at or near those wavelengths.", "Sunlight (AM1.5G) offers 4.6 mA/cm² above the band gap of 2.64 eV, of which a film 500 nm thick on a mirror, with no reflection at its front, absorbs 3.3. With only the radiative loss of a perfect absorber with that gap, a film's efficiency would be 7.1%."]}, "run_times": {"this_property": ["HSE06 single point with band energies (18 atoms, 18 k-points, bands at 7 k-points, spin-polarised): 38 s on 32 vCPUs (Intel Xeon).", "r²SCAN+rVV10 single point with independent-particle optics (18 atoms, 64 k-points, 208 bands, k·p interpolation between the k-points, spin-polarised): 81 s on 16 vCPUs (Intel Xeon).", "r²SCAN+rVV10 single point with independent-particle optics (18 atoms, 64 k-points, 1 k-point for the optics, 46 empty bands, spin-polarised): 32 s on 16 vCPUs (AMD EPYC).", "Together these used 50 vCPU-minutes."]}}